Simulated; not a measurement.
{"formula": "Ca2ZnSbN", "space_group": "P4/mmm", "property": "surface energy and work function", "of": {"face": "(1 0 1)", "termination": "half a plane of CaZn, with CaSbN at 1.57 Å beneath it as cut"}, "method": {"name": "r²SCAN on a slab", "program": "dft", "known_error": "In our r²SCAN tests, work functions were 0.2 eV too low on average and up to 0.7 (37 faces of 16 crystals), and five elements' mean surface energies within 21% of measurement; compounds' are untested."}, "notes": ["The surface stress is rough: in our test on one face of a metal, it went from 0.8 to 1.9 N/m with the mesh and the thickness.", "The cut leaves half of one plane on each side, and a face that ends in a whole plane can have very different values.", "The cut breaks 18.8 Ca–Zn (3.20 Å), 12.5 Ca–Sb (3.20 Å), 3.1 Ca–N (2.50 Å) and 3.1 Zn–N (2.01 Å) bonds per nm², for the two new faces together.", "The slab is bare and stoichiometric. A learned potential (PET-OMat) chose its cut and starting positions, from which r²SCAN relaxed it. A reconstruction may have been missed, and no other thickness was tried.", "The values leave out spin–orbit coupling."], "caution": "Some of these results are doubtful; see the notes after them.", "values": {"surface_energy_J_per_m2": 0.56, "work_function_eV": null, "tensile_surface_stress_averaged_over_directions_N_per_m": 0.8, "outer_atoms_move_out_from_slab_middle_A": {"Ca": -0.18, "Zn": -0.42}}, "structure": {"cell": {"a": 4.991, "c": 4.022}, "sites": [["Ca", "2e", 0, 0.5, 0.5], ["Zn", "1a", 0, 0, 0], ["Sb", "1c", 0.5, 0.5, 0], ["N", "1b", 0, 0, 0.5]], "relaxed_in": "r²SCAN", "starting_structure": "a calculated one from the Alexandria database", "slab": {"atoms": 50, "thickness_A": 15.7, "surface_cell": {"a": 6.41, "b": 9.98, "gamma": 90.0}}}, "ground_state": {"method": "r²SCAN", "program": "dft", "energy_above_hull_meV_per_atom": 49, "magnetic_order": "none"}, "notes_on_the_results": {"notes": ["The crystal has next to no gap, but the slab has one of 0.62 eV, and its Fermi level is taken at the middle of that. So its levels are unreliable, and aren't given as values.", "Relaxing moves Zn atoms by up to 2.0 Å, so the values are of a face that has rearranged, and may no longer end as it was cut."]}, "run_times": {"this_property": ["The learned potential PET-OMat, first guess at the structure, which DFT may not use (5 atoms): 7 s on 4 vCPUs (AMD EPYC).", "The learned potential PET-OMat, screening and relaxations of candidate slabs, 3 runs (at most 112 atoms): from 39 s (1 face) to 3.6 min (12 faces) on 16 vCPUs (Intel Xeon), summing to 5.5 min.", "r²SCAN relaxation in a fixed cell, 4 runs (cell with vacuum): from 21 s (15 atoms, 72 k-points, 5 steps) to 1.8 min (50 atoms, 24 k-points, 6 steps) on 16 vCPUs (AMD EPYC), summing to 3.5 min.", "r²SCAN single point, 7 runs: from 10 s (10 atoms, 1,122 k-points) to 65 s (40 atoms, 66 k-points, cell with vacuum) on 16 vCPUs (AMD EPYC), summing to 3.9 min.", "r²SCAN single point (5 atoms, 2,002 k-points): 16 s on 4 vCPUs (AMD EPYC).", "r²SCAN single point with band energies, 2 runs (cell with vacuum): 87 s (40 atoms, 66 k-points, bands at 18 k-points) and 95 s (50 atoms, 54 k-points, bands at 14 k-points) on 16 vCPUs (AMD EPYC).", "Together these used 4.3 vCPU-hours.", "These runs were for 4 cuts of its faces together."]}}